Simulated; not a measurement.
{"formula": "Mg6Ir2Pt", "space_group": "P-3m1", "property": "relaxed structure and formation energy", "method": {"name": "r²SCAN", "program": "our DFT code", "known_error": "On alloys and other crystals with few anions or none in our tests, it missed measured formation enthalpies by 0.05 eV per atom and volumes by 1.5% on average. Its competing phases and elements may have used any of our builds. Put on one zero, their energies agreed within 0.13 meV per atom in nine of ten, but about one magnetic run in fifty ended in another state."}, "notes": ["A learned potential took the relaxation's first steps, and DFT finished it. No distortion of lower symmetry was looked for, except any that an order of spins or orbitals brings, so the crystal may be unstable against one.", "The values with spin–orbit coupling rest on a further run, with no atom moved. All the others leave it out. In our tests on six compounds, our DFT code and VASP differed by 0.01 eV per atom on average in the coupling's effect on the formation energy.", "The hull is built from a list of measured and predicted phases of these elements, in the same method. Most of those were relaxed by a learned potential and then loosely by DFT, which in a few left the potential's cell as it was.", "In our tests the cohesive energies of 22 transition metals missed by 0.4 eV per atom on average, and a compound carries its elements' errors in proportion.", "The states at the Fermi level are averaged over about 0.1 eV.", "A label such as Mg1 counts that element's sites, in the structure's order.", "The formation energy is relative to hcp Mg, fcc Ir and fcc Pt.", "Our list of phases has no other structure of this formula, so none was compared."], "values": {"formation_energy_eV_per_atom": -0.449, "energy_above_hull_meV_per_atom": 42, "cohesive_energy_eV_per_atom": 3.8, "band_gap_eV": 0.0, "states_at_fermi_level_per_eV_per_atom": 0.2, "unenhanced_sommerfeld_coefficient_mJ_per_K2_per_mol_of_atoms": 0.48, "density_g_per_cm3": 8.11, "volume_Å3_per_atom": 16.49, "magnetic_order": "none", "formation_energy_with_spin_orbit_eV_per_atom": -0.427, "band_gap_with_spin_orbit_eV": 0.0, "states_at_fermi_level_with_spin_orbit_per_eV_per_atom": 0.21, "dimensions_of_bonding": 3, "is_polar": false, "nearest_neighbours_Å": {"Mg–Pt": 2.54, "Mg–Ir": 2.64}, "neighbours": {"Mg1": "1 Pt at 2.54 Å, 3 Ir at 2.64 Å and 6 Mg (3 at 2.83 and 3 at 3.14 Å)", "Mg2": "3 Pt at 2.72 Å, 4 Ir (1 at 2.84 and 3 at 2.90 Å) and 7 Mg (1 at 2.88, 3 at 3.03 and 3 at 3.14 Å)", "Mg3": "4 Ir (1 at 2.73 and 3 at 3.05 Å) and 7 Mg (6 at 2.83 and 1 at 2.88 Å)", "Ir": "11 Mg at 2.64 to 3.05 Å", "Pt": "8 Mg (2 at 2.54 and 6 at 2.72 Å) [cube]"}, "shortest_distances_of_other_pairs_Å": {"Ir–Pt": 3.32}, "lowest_mixture_of_other_formulas": [{"formula": "Mg3Ir", "space_group": "P6_3cm", "share_of_atoms": 0.444, "formation_energy_eV_per_atom": -0.35, "structure_is_from": "the Materials Project"}, {"formula": "Mg2Pt", "space_group": "I4/mcm", "share_of_atoms": 0.333, "formation_energy_eV_per_atom": -0.739, "structure_is_from": "the Materials Project"}, {"formula": "MgIr", "space_group": "Cmce", "share_of_atoms": 0.222, "formation_energy_eV_per_atom": -0.401, "structure_is_from": "the Materials Project"}], "energy_above_that_mixture_meV_per_atom": 42}, "structure": {"cell": {"a": 4.505, "c": 8.446}, "sites": [["Mg", "2c", 0, 0, 0.3009], ["Mg", "2d", "1/3", "2/3", 0.0925], ["Mg", "2d", "1/3", "2/3", 0.4333], ["Ir", "2d", "1/3", "2/3", 0.7561], ["Pt", "1a", 0, 0, 0]], "relaxed_in": "r²SCAN", "before_relaxation": {"source": "a calculated one from the Alexandria database", "space_group": "P-3m1", "cell": {"a": 4.541, "c": 8.537}, "sites": [["Mg", "2c", 0, 0, 0.3012], ["Mg", "2d", "1/3", "2/3", 0.0922], ["Mg", "2d", "1/3", "2/3", 0.4325], ["Ir", "2d", "1/3", "2/3", 0.7539], ["Pt", "1a", 0, 0, 0]]}}, "notes_on_the_results": {"notes": ["No lower state came from starting with parallel spins."]}, "run_times": {"relaxation_and_ground_state": ["The learned potential PET-MAD, first guess at the structure, which DFT may not use (9 atoms): 11 s on 4 vCPUs (AMD EPYC).", "Our DFT code, r²SCAN single point, 5 runs (9 atoms): from 9 s (243 k-points, light settings) to 17 s (726 k-points) on 4 vCPUs (AMD EPYC), summing to 63 s.", "Our DFT code, r²SCAN relaxation (9 atoms, 320 k-points, 5 steps): 10 s on 16 vCPUs (AMD EPYC).", "Our DFT code, r²SCAN single point with band energies (9 atoms, 375 k-points, bands at 208 k-points): 10 s on 16 vCPUs (AMD EPYC).", "Our DFT code, r²SCAN single point with density of states (9 atoms, 196 k-points, 1,568-point k-mesh for the density of states): 7 s on 16 vCPUs (AMD EPYC).", "Our DFT code, r²SCAN+SOC single point with density of states (9 atoms, 196 k-points, 1,568-point k-mesh for the density of states): 19 s on 16 vCPUs (AMD EPYC).", "Together these used 17 vCPU-minutes."]}}